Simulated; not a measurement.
{"step": "RhF6* → RhF5* + F*", "covered_by": "CH3*, 12 in the cell, or 7.6 a nm²", "face": "MnP-type RhSi(011)", "about": "Part of a network of reactions for the thermal atomic layer deposition of RhSi on itself. The slab was cut from the crystal at rev-vdW-DF2's lattice (a = 5.570, b = 3.107, c = 6.393 Å), and is 7.0 Å thick, with its lowest 50% of atoms held and Si outermost. In rev-vdW-DF2 it had the lowest surface energy of 38 endings of 9 low-index faces that aren't polar, each in its smallest cell, at chemical potentials midway between those of the film's equilibria with its two neighbouring solids. In rev-vdW-DF2's tests of this slab with Cl, CO and an adatom, a finer k-mesh than the energies' moved an energy of adsorption by up to 0.02 eV (1.2%), and more held layers by 0.05 eV (3.8%), where the percentages are of those energies' mean size. The film is taken to be this form of the crystal, though it may grow in another, or be amorphous.", "method": "Plane-wave PAW DFT in our DFT code. rev-vdW-DF2 made the structures and vibrations, from starts that learned potentials proposed, and r²SCAN+rVV10, optB88-vdW and RPBE are single points on those structures. optB88-vdW is close kin to rev-vdW-DF2, so their agreement shows little. RPBE has no dispersion, so it binds large fragments too weakly, to the slab and to each other. A star marks what is adsorbed. Energies are electronic, with no zero-point energy unless they say so. PET-MAD ran with D3 dispersion. The slab is Rh48Si48, with its lowest 48 atoms held, in a cell of 1.58 nm² by 25 Å, with a dipole correction. Its k-mesh is 2×2 shifted for structures and 2×2 shifted for energies, which are extrapolated from a Gaussian smearing of 0.2 eV. Each energy had a search for lower electronic states. rev-vdW-DF2's also tested for a magnet, and the other methods have spin only where it found one. In a bond or a structure the slab's atoms are marked (s) and the layer's (l), and z is from the slab's highest atom under the layer alone. Atoms count as bonded within 1.22 times the sum of their covalent radii plus 0.1 Å, and hollows of different stacking aren't told apart. Wavenumbers are with the slab held still, so by the reduced mass the stretch of a bond to one of its atoms is too low, by up to about half where that atom is much the lighter. The layer is held still too, so the stretch of a heavy atom's bond to one of its light atoms can be several times too low. The layer's copies are spectators, and whatever the equation names is added to them. Every structure has that same count, which stay whole on the slab but are arranged anew, and its energy is taken against the layer alone, as its own search arranged it, which needn't be the lowest way. What is added can squeeze the spectators into the rest of a small cell, which can cost more than on a wide face at this coverage. Only a metal atom that is added, bare or in a complex, may bond to spectators, and not if one of its ligands is their like. Any other bond to one counts as another species, and so as another step. Whether such a layer would form, or last at a process's temperature, isn't tested here. Each reactant and product is at its lowest found, in a cell of its own with the whole layer. But RhF6* was sought by landing the free molecule, so a lower form may lie behind a barrier. A path may pass through such a form, and the values still count from the given one.", "the_layer_alone_in_rev-vdW-DF2": {"copies_by_their_bonds": {"C to 1 Si": 8, "C to 1 Rh": 4}}, "search": "The learned potential PET-MAD began 18 scans and 40 guesses with the bonds half made, tried tops in 64 further arrangements of the spectators, and refined the lowest. DFT tried 3 of its lowest paths, and a lower one may exist. Moves between sites, of the spectators too, are taken to be faster than the step.", "known_errors": ["Against 15 barriers of small molecules on Ru, Rh, Ir and NiAl, derived from measurements (three are those of functionals that match molecular beams, one of them RPBE), the mean absolute error was 0.41 eV (46% of the mean size) in rev-vdW-DF2, 0.50 (55%) in r²SCAN+rVV10, 0.35 (39%) in optB88-vdW and 0.16 (18%) in RPBE. On average rev-vdW-DF2 put the 7 from the gas 0.56 eV (77%) too low, the 5 splittings on the surface 0.29 eV (31%) too low and the 3 recombinations 0.28 eV (22%) too high. In rev-vdW-DF2, 29 differences between them of over 0.2 eV (0.87 on average) were 58% off, and 86% had the right sign. So rev-vdW-DF2 missed our pass mark (0.2 eV and 25%, with differences under 50% off and 85% right in sign). RPBE met it. Trends between faces are barely tested. No measured case had a halogen, a precursor or a large ligand, or was on Mo or a silicide.", "In all 26 whole reactions that were checked against tabulated enthalpies (of metal halides, carbonyls and RuO₄), all four methods put the way from the gaseous precursor to the film too far uphill, by a mean 1.6 to 1.9 eV a molecule (47% to 57% of the mean size). Their spread doesn't show this error, and how it's shared among the steps is unknown.", "That check is of clean faces. Among spectators only two values were checked, water's binding among O on Ru and CO's barrier to burning among O on Rh (with 0.44 of a layer, against the measured 0.5), and the mean absolute error was 0.18 eV (20% of the mean size) in rev-vdW-DF2, 0.33 (37%) in r²SCAN+rVV10, 0.18 (21%) in optB88-vdW and 0.27 (30%) in RPBE. These are too few for a pass.", "A lower arrangement may exist. A fragment that is no step's reactant has seldom had such a start.", "Of 161 random states and tops on covered faces, a search twice as long from another seed found one lower by over 0.1 eV for 29 (18%), by 1.12 eV at most, and only a higher one for 25. It found one for 1 of the 2 that had none.", "In 14 random cases with no spin in the narrower cells, VASP's r²SCAN+rVV10 gave the saddles' heights over their two ends within 0.008 eV of this program's on average (1.0% of their mean size), and 0.04 eV at worst."], "outcome": "The top is a saddle that was converged on DFT's forces, with a negative curvature along its mode. DFT relaxations from its two sides gave the structures before and after it. Those could stop at 0.05 eV/Å, so either may be a shelf and no true minimum.", "top_above_the_reactants_eV": {"covered": {"rev-vdW-DF2": 0.29, "r²SCAN+rVV10": 0.28, "optB88-vdW": 0.28, "RPBE": 0.37, "range": "0.09 eV, 30% of their mean size (0.01 eV without RPBE)"}, "clean": {"rev-vdW-DF2": 0.21, "r²SCAN+rVV10": 0.15, "optB88-vdW": 0.18, "RPBE": 0.24}}, "top_above_the_free_molecule_eV": {"covered": {"rev-vdW-DF2": -4.5, "r²SCAN+rVV10": -5.12, "optB88-vdW": -4.7, "RPBE": -2.36, "range": "2.76 eV, 66% of their mean size (0.62 eV without RPBE)", "signs": "agree"}, "clean": {"rev-vdW-DF2": -6.07, "r²SCAN+rVV10": -6.71, "optB88-vdW": -6.41, "RPBE": -5.2}}, "rise_of_the_top_from_the_clean_face_eV": {"rev-vdW-DF2": 1.57, "r²SCAN+rVV10": 1.59, "optB88-vdW": 1.71, "RPBE": 2.84, "range": "1.27 eV, 66% of their mean size (0.14 eV without RPBE)", "signs": "agree"}, "rates": {"about": "By transition-state theory, at kT/h over the highest in free energy of the top and the two sides, with no tunnelling, diffusion or count of equivalent paths. Where two fragments meet, a constant is per site, and is to be multiplied by both coverages. The adsorbate's atoms vibrate harmonically on a rigid slab, with imaginary modes and those under 50 cm⁻¹ raised to that, which understates the entropy of what is loosely bound. They leave out the layer's own vibrations and the entropy of its arrangements. The products apart have no energy here, so no rise to them is counted.", "°C": [200, 300, 400], "forward": {"rev-vdW-DF2_zero_point_change_to_the_top_eV": 0.0, "rev-vdW-DF2_prefactor_over_the_top_at_300_°C_per_s": "3.0e+12", "log10_rate_constant_per_s": {"rev-vdW-DF2": [9.4, 10.0, 10.3], "r²SCAN+rVV10": [9.5, 10.1, 10.4], "optB88-vdW": [9.5, 10.0, 10.4], "RPBE": [8.5, 9.2, 9.7], "range": [1.0, 0.9, 0.7], "range_without_RPBE": [0.1, 0.1, 0.1]}}, "from_the_gas": {"about": "Of an ideal gas that is trapped at every collision, and then either leaves or takes this step, on 15 sites a nm². It assumes a free way to where the path begins, which may be a ready hole in the layer, so the real chance may be orders of magnitude lower.", "collisions_per_site_and_s_at_10_Pa": [5500.0, 5000.0, 4600.0], "log10_chance_per_collision_if_the_way_in_is_free": {"rev-vdW-DF2": [0.0, 0.0, 0.0], "r²SCAN+rVV10": [0.0, 0.0, 0.0], "optB88-vdW": [0.0, 0.0, 0.0], "RPBE": [0.0, 0.0, 0.0], "range": [0.0, 0.0, 0.0], "range_without_RPBE": [0.0, 0.0, 0.0]}}}, "in_rev-vdW-DF2": {"apart": {"RhF6*": "F to 1 Si (×2); F to 1 Rh"}, "along_the_path": {"before": {"eV_against_the_top_on_the_structures_mesh": -0.37, "parting_Rh1–F5_Å": 2.25, "bonded": "F to 1 Si (×2); F to 1 Rh"}, "top": {"eV_against_the_top_on_the_structures_mesh": 0.0, "parting_Rh1–F5_Å": 3.38, "bonded": "F to 1 Si (×2); F to 1 Rh"}, "after": {"eV_against_the_top_on_the_structures_mesh": -0.06, "parting_Rh1–F5_Å": 3.83, "bonded": "F to 1 Si (×2); F to 1 Rh"}}, "at_the_top": {"bonds_to_the_slab_Å": {"F5–Si(s)": [1.63], "F6–Si(s)": [1.69], "F7–Rh(s)": [2.26]}, "own_bonds_Å": {"Rh1–F2": 1.89, "Rh1–F3": 1.9, "Rh1–F4": 1.89, "Rh1–F6": 2.19, "Rh1–F7": 2.01}, "bader_charge_e": -2.46, "bader_charges_e": {"Rh1": 1.54, "F2": -0.55, "F3": -0.57, "F4": -0.56, "F5": -0.86, "F6": -0.83, "F7": -0.64}, "work_function_eV": {"the_layer_alone": 4.35, "with_it": 5.66}, "wavenumbers_cm-1": "27i 56 68 80 102 134 138 166 197 209 214 248 261 276 307 448 501 572 589 597 605", "to_the_nearest_spectators_Å": ["F6–H(l) 2.15", "F4–H(l) 2.16", "F5–H(l) 2.16"], "structure_Å": "Rh1 0.00 0.00 2.71; F2 0.24 -1.53 3.79; F3 0.19 1.20 4.17; F4 1.65 0.03 1.79; F5 -3.06 -0.80 1.51; F6 -0.35 1.81 1.52; F7 -0.42 -1.27 1.22; Si(s) -2.86 -0.74 -0.11; Si(s) -0.36 1.92 -0.16; Rh(s) -0.58 -0.40 -0.86; H(l) 1.67 2.56 1.65; H(l) 3.24 -1.36 2.22; H(l) -2.85 1.33 1.75"}}, "doubts": ["The barrier to getting through the layer from the gas has no estimate here, and may be what limits this step.", "Some of these results are doubtful; see the notes after them."], "notes_on_the_results": {"doubts": ["On PET-MAD 75 of 112 starts of RhF6* on the clean face broke up, so it may split as it lands. Its state is only the lowest that stayed whole."]}, "run_times": ["a search for a fragment's layers with the learned potential PET-MAD (176 atoms): 6,219 s on 16 vCPUs (AMD EPYC).", "anneals by molecular dynamics, and relaxations with a learned potential, and not DFT (144 atoms): 70 s on one shared H100.", "relaxations with a learned potential, and not DFT (144 atoms): 1 s on one shared H100.", "rev-vdW-DF2 relaxation of a slab in our DFT code, 5 runs (144 atoms): 134 to 546 s each on 16 vCPUs (AMD EPYC, Intel Xeon).", "rev-vdW-DF2 single point on a slab in our DFT code, with a search for lower electronic states, 4 runs (144 to 151 atoms): 41 to 920 s each on 16 vCPUs (AMD EPYC, Intel Xeon).", "a search for a fragment's poses with the learned potential PET-MAD (103 atoms): 1,405 s on 16 vCPUs (AMD EPYC).", "a search for a step's saddles with the learned potential PET-MAD, 2 runs (103 to 151 atoms): 1,353 to 2,645 s each on 16 vCPUs (AMD EPYC).", "a search for a fragment's poses among spectators with the learned potential PET-MAD (151 atoms): 617 s on 16 vCPUs (Intel Xeon).", "rev-vdW-DF2 search for a saddle and its ends in our DFT code, with the learned potential PET-MAD choosing the steps (151 atoms): 3,794 s on 16 vCPUs (AMD EPYC).", "r²SCAN+rVV10 single point on a slab in our DFT code, with a search for lower electronic states, 2 runs (144 to 151 atoms): 160 to 316 s each on 16 vCPUs (AMD EPYC, Intel Xeon).", "optB88-vdW single point on a slab in our DFT code, with a search for lower electronic states, 2 runs (144 to 151 atoms): 71 to 93 s each on 16 vCPUs (Intel Xeon).", "RPBE single point on a slab in our DFT code, with a search for lower electronic states, 2 runs (144 to 151 atoms): 32 to 47 s each on 16 vCPUs (AMD EPYC).", "rev-vdW-DF2 force constants of an adsorbate by finite differences in our DFT code, 2 runs (151 atoms): 570 to 673 s each on 16 vCPUs (AMD EPYC, Intel Xeon)."]}